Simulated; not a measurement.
{"formula": "Si3N4", "space_group": "P6_3/m", "property": "point defect", "of": {"defect": "B on Si's site"}, "method": {"name": "r²SCAN supercell at one k-point, searched from several starting structures in PBEsol, corrected for its size, and set against HSE06's band edges, with the energies of the states that are stable or nearly so from a larger supercell of 168 atoms", "program": "VASP 6.6.1, with our DFT code for the band edges and the permittivity, and pydefect 0.10.1 for the correction", "known_error": "Twenty-four acceptors' levels were 0.26 eV from measured ones on average, and mostly too deep; formation energies were 0.5 eV off for Schottky and Frenkel pairs, nearly all in halides, and a like calculation of neutral oxygen vacancies was 0.8 eV off; those tests had no larger supercell, with which 21 acceptors' error fell from 0.22 to 0.16 eV."}, "notes": ["Charges from +1 to −1 were calculated, in a supercell of 84 atoms whose images lie 9.6 Å apart. There, at one mean-value k-point, away from Γ, VASP relaxed twelve defect structures with PBEsol, and then, with r²SCAN, the best at each charge that the defect held. A relaxation stops, often at its first step in the second functional, once it is predicted to gain under 4 meV more in the first or 8 meV in the second, and that gain is counted. One that runs out of steps may have up to 50 meV left. The size correction (after Kumagai and Oba) uses a static permittivity of 7.7.", "The remaining notes are on the crystal's structure and ground state.", "The gap in r²SCAN is typically 20 to 30% too narrow, by our tests."], "caution": "Some of these results are doubtful; see the notes after them.", "values": {"host_band_gap_eV": 5.77, "stable_charges": [0, -1], "transition_levels": [{"charges": "0/-1", "above_valence_band_eV": 1.03, "below_conduction_band_eV": 4.74}], "formation_energy_with_fermi_level_at_valence_band_top_eV": {"+1": 3.52, "0": 3.1, "-1": 4.13}, "formation_energy_with_fermi_level_in_mid_gap_eV": 1.25, "growth_for_these_energies": {"favours_the_defect": "most", "chemical_potentials_from_elements_at_0_K_eV": {"B": -1.73, "Si": -1.62}, "in_equilibrium_with": ["N₂ gas at 1000 K and 1 bar", "solid BN from the Materials Project"]}, "unpaired_electrons": {"0": 1, "-1": 0}, "capture_of_a_carrier": {"charge_before": 0, "captures": "electron", "zero_phonon_line_eV": 4.74, "relaxation_energy_eV": 0.81, "mean_phonon_energy_meV": 93, "huang_rhys_factor": 8.7, "classical_barrier_to_nonradiative_capture_eV": 4.8, "emission_peak_if_radiative_eV": 3.94, "emission_width_at_300_K_eV": 0.66}}, "structure": {"cell": {"a": 7.606, "c": 2.906}, "sites": [["Si", "6h", 0.1755, 0.4061, 0.25], ["N", "2c", "1/3", "2/3", 0.25], ["N", "6h", 0.3303, 0.2991, 0.25]], "relaxed_in": "r²SCAN", "starting_structure": "a measured one from the Crystallography Open Database"}, "ground_state": {"method": "r²SCAN", "program": "our DFT code", "energy_above_hull_meV_per_atom": 0, "magnetic_order": "none"}, "notes_on_the_results": {"notes": ["Aligned by the mean electrostatic potential, HSE06's valence-band top lies 0.68 eV below r²SCAN's, and its conduction-band bottom 0.11 eV above r²SCAN's, whose gap is 4.98 eV with the supercell's settings. Unless it is said below, a deep level stays put while those edges move, so its depth changes by that edge's shift.", "With r²SCAN, VASP also relaxed the states that are stable or nearly so in a larger supercell, of 168 atoms whose images lie 13.2 Å apart, and corrected them likewise. That changed their energies by −0.02 eV at 0 and −0.02 eV at −1. The results include those changes, while the structures, the relaxation that follows a capture and any other state's energy are the first cell's. Counting from the valence-band top, the first cell alone gave (0/−1) at 1.02 eV.", "No positive state was found to be stable in the gap (though the crossing (+1/0) lies only 0.42 eV inside the valence band).", "At a charge of −1, it has 4 N at 1.62 Å, where Si had 4 N at 1.73 Å. At a charge of 0, with one unpaired electron and 58% of the atoms' spin on one N, it has 4 N at 1.59 to 1.68 Å, where Si had 4 N at 1.73 Å.", "At a charge of 0 the defect can capture an electron from the conduction-band bottom, which frees 4.74 eV. The atoms then move, by 1.0 amu^½ Å in mass-weighted distance, and give 0.81 eV to phonons, so the emission peaks at 3.94 eV. Of that relaxation, 0.23 eV is the correction for the cell's size, mostly for the ions' polarisation beyond it. The motion and its forces are only those within the cell. By the forces that set off that motion, the phonons' mean energy is 93 meV, and so the Huang–Rhys factor is 8.7. That makes the band 0.65 eV wide at half its height in the cold, and 0.66 eV at 300 K. The two states' parabolas cross 4.8 eV up, which is the classical barrier to capture without light. Any error in HSE06's gap passes into these energies. Stiff modes rule the phonons' mean energy, so the Huang–Rhys factor is a lower bound. The electron is taken from its band's edge, though by this method it first traps itself in this crystal, by perhaps 0.28 eV, which would lower the zero-phonon line by as much. In our tests in GaN, this method's emission peaks were 0.15 to 0.9 eV too low.", "N₂ is taken as no richer than at 1000 K and 1 bar, and all else is at 0 K. With the Fermi level less than 1.64 eV below the conduction-band bottom its energy is below zero, so it would form until it had pushed the Fermi level back.", "At a charge of +1, where it isn't stable, the last carriers may be the band's own, which only so small a cell holds near the defect. Only the nearest neighbours are listed, so longer bonds may be left out. HSE06 often makes so wide a gap too narrow, by a few tenths of an eV or, in the widest, by over 2 eV, so levels may lie further from one edge or both than is given, and one just inside the true gap may be missed. The edges' error also passes into the formation energies of charged states, and of those with a shallow or localised carrier."]}, "run_times": {"this_property": ["Our DFT code, r²SCAN single point (14 atoms, 72 k-points): 5 s on 4 vCPUs (AMD EPYC).", "Our DFT code, HSE06 single point with band energies (14 atoms, 63 k-points, bands at 6 k-points): 34 s on 16 vCPUs (AMD EPYC).", "Our DFT code, r²SCAN single point with band energies (14 atoms, 160 k-points, bands at 4 k-points): 6 s on 4 vCPUs (AMD EPYC).", "Our DFT code, r²SCAN DFPT Γ-point phonons, permittivity and Born charges with their ground state (14 atoms, 72 k-points, 72-point k-mesh for the density and further k-points of its own for the field's response): 18 s on 16 vCPUs (AMD EPYC).", "pydefect, finite-size charge corrections, 15 runs: 2 s each on 4 vCPUs (Intel Xeon), summing to 30 s.", "Its runs, timed or not, include those on the perfect crystal, and any on an element, but not those behind its hull of competing phases."]}}